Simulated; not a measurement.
{"formula": "SrRhGe2", "space_group": "Cmcm", "property": "optical response and colour of a metal", "method": {"name": "r²SCAN", "program": "dft", "known_error": "In our tests on 21 metals, its reflectance near 633 nm missed the measured one by 4 percentage points in the median, but by 19 to 28 in copper, TiN and AuAl₂, and in an earlier test by 38 in VN."}, "notes": ["The spectrum is that of independent particles, without local fields or spin–orbit coupling. The free electrons' damping isn't calculated, but taken as 0.1 eV. The transitions between bands are smeared by 0.1 eV, and their lifetimes, which would smooth peaks and dips, are left out.", "A reflectance is a flat surface's at normal incidence, and the colour is that of its mirror reflection in daylight. They and ε are means over polarisations. The film is free-standing and has that mean ε, and the sunlight is AM1.5G. The sphere is far smaller than the wavelength, and a value for a range is a mean over photon energy. The dip is the lowest clear local minimum from 390 to 750 nm, and its place is only rough.", "The lowest plasmon is taken as the first energy at which ε₁ rises through zero with an ε₂ under 2, or under 5 if that zero is sharp. The strongest peak of energy loss can lie far higher. Over 8 eV ε₁ often grazes zero, so the plasmon can be many eV wide, and another zero could have counted. Its energy hasn't been tested against measurement."], "values": {"unscreened_plasma_energy_of_free_electrons_eV": 4.54, "least_unscreened_plasma_energy_over_polarisations_eV": 3.16, "polarisation_of_plasmon_and_onset": "along c", "lowest_plasmon_eV": 13.96, "interband_onset_eV": null, "reflectance_percent": {"450 nm": 39, "550 nm": 47, "633 nm": 56, "650 nm": 58}, "permittivity_at_633_nm": {"ε1": -6.1, "ε2": 12}, "dip_in_reflectance": {"wavelength_nm": 400, "reflectance_percent": 33}, "interband_ε2": {"0.5 eV": 41, "0.75 eV": 36, "1 eV": 33, "1.25 eV": 23, "1.5 eV": 16, "2 eV": 11, "3 eV": 7.0, "5 eV": 6.0}, "plasmonic_quality_−ε1/ε2_at_633_nm": 0.52, "colour_CIELAB": {"L*": 75, "a*": 3, "b*": 10, "C*": 10}, "sunlight_absorbed_by_an_opaque_piece_percent": 42, "daylight_through_a_10_nm_film_percent": 40, "width_of_hyperbolic_range_eV": 0.0, "absorption_of_a_small_sphere_in_water_um2_per_um3": {"400 to 700 nm": 26, "700 to 1350 nm": 6.9}, "mean_interband_ε2_from_800_to_2500_nm": 29}, "structure": {"cell": {"a": 4.534, "b": 17.499, "c": 4.26}, "sites": [["Sr", "4c", 0, 0.1056, 0.25], ["Rh", "4c", 0, 0.3181, 0.25], ["Ge", "4c", 0, 0.4578, 0.25], ["Ge", "4c", 0, 0.7524, 0.25]], "relaxed_in": "r²SCAN", "starting_structure": "a calculated one from the Alexandria database"}, "ground_state": {"method": "r²SCAN", "program": "dft", "energy_above_hull_meV_per_atom": 49, "magnetic_order": "none"}, "notes_on_the_results": {"notes": ["The free electrons' plasma energy is 4.54 eV (4.5 along a, 3.2 along b and 5.7 along c). The plasmon is given for light polarised along c, where the crystal conducts best. That polarisation's ε₁ first rises through zero at 5.10 eV, but with an ε₂ of 5.2 that is too damped to count as a plasmon. The lowest zero that is sharp, or has little loss, is the plasmon at 13.96 eV.", "For light polarised along c, the ε₂ of the transitions between bands is already over 1 at 0.3 eV, the lowest energy that is looked at, so no onset is given. A clear window, in which it stays under 1 just above the plasmon, is looked for only where the plasmon lies under 5 eV.", "At 633 nm, by axis, ε is −2.6 + 6.5i along a, −8.5 + 15i along b and −7.1 + 14i along c. Depending on the polarisation, it reflects 46% along a, 63% along b and 60% along c, a contrast of 17 points.", "The absorption of a small sphere of it in water has no strong, clear peak between 0.5 and 5 eV, but rises to 63 μm² per μm³ by 5 eV. The sphere's plasmon needs ε₁ near −3.5 and a small ε₂.", "From 2.32 eV to 5.10 eV, ε₁ is negative for one polarisation and positive for another, and that is the widest of several such stretches. But to count as hyperbolic it has to be larger in size than ε₂ in both, and no such range is 0.05 eV wide. Within that stretch it comes nearest at 2.72 eV, where ε is 1.7 + 5.3i along a, −2.5 + 7.9i along b and −2.4 + 9.6i along c."]}, "run_times": {"this_property": ["r²SCAN single point with independent-particle optics (8 atoms, 384 k-points, 192-point k-mesh for the optics, 127 bands, k·p interpolation between the k-points): 81 s on 4 vCPUs (AMD EPYC)."]}}